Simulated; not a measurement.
{"formula": "YZr3Fe8", "space_group": "R3m", "property": "plasma frequency and Fermi velocity", "method": {"name": "r²SCAN", "program": "The DFT code and BoltzTraP2 26.3.1", "known_error": "In our tests on 28 metals, its plasma frequencies missed the measured ones by 13% in the median and were mostly too high, most of all in the magnets Fe and FeSn, at 1.7 and 2.6 times the measured."}, "notes": ["BoltzTraP2 interpolated the bands from 132 irreducible k-points. The sums over the Fermi surface are at 300 K, without spin–orbit coupling. The plasma frequency is Drude's, unscreened. All electrons are taken to have one mean free path λ, which isn't calculated. Correlations that make electrons heavier are left out.", "These are the figures of the magnetic order that is given, and can change much with that order.", "The remaining notes are on the crystal's structure and ground state.", "r²SCAN puts the magnetic metals Cr, Fe and Co too low in energy beside many of their compounds, so one that has been made can seem unstable, most of all where that element is among its competing phases.", "r²SCAN can give a metal moments that are too large, or that the real one lacks, and can choose the wrong order."], "values": {"plasma_frequency_eV": 3.12, "rms_fermi_velocity_1e5_m_per_s": 3.33, "resistivity_times_mean_free_path_1e-16_ohm_m2": 17.6, "lowest_plasma_frequency_eV": 3.06, "highest_plasma_frequency_eV": 3.14, "resistivity_times_mean_free_path_along_best_axis_1e-16_ohm_m2": 17.3, "resistivity_times_mean_free_path_along_worst_axis_1e-16_ohm_m2": 18.3, "spin_polarisation_of_current_percent": 15}, "structure": {"cell": {"a": 5.065, "c": 24.818}, "sites": [["Y", "3a", 0, 0, 0], ["Zr", "3a", 0, 0, 0.1257], ["Zr", "3a", 0, 0, 0.4998], ["Zr", "3a", 0, 0, 0.624], ["Fe", "3a", 0, 0, 0.3124], ["Fe", "3a", 0, 0, 0.8125], ["Fe", "9b", 0.1662, 0.8338, 0.3971], ["Fe", "9b", 0.1673, 0.8327, 0.8945]], "relaxed_in": "r²SCAN", "starting_structure": "a calculated one from the Alexandria database"}, "ground_state": {"method": "r²SCAN", "program": "dft", "energy_above_hull_meV_per_atom": 18, "magnetic_order": "ferrimagnetic"}, "notes_on_the_results": {"notes": ["The plasma frequency is 3.14 eV in the ab plane and 3.06 along c, with a root mean square of 3.12.", "The resistivity times λ is 17.3 × 10⁻¹⁶ Ω m² in the ab plane and 18.3 along c, with a harmonic mean of 17.6.", "The mean plasma frequency is 2.37 eV for the majority spin and 2.03 eV for the minority spin, which add in squares. In these sums the two spins have 0.26 and 0.26 states per eV and atom, with root-mean-square velocities of 3.56 and 3.08 × 10⁵ m/s. With one relaxation time, the current's spin polarisation is 15%, in favour of the majority spin."]}, "run_times": {"this_property": ["r²SCAN single point with band energies, 3 runs (12 atoms, 500 k-points, spin-polarised): from 24 s (bands at 58 k-points) to 58 s (bands at 320 k-points) on 16 vCPUs (AMD EPYC), summing to 2.0 min.", "BoltzTraP2, band interpolation and Boltzmann transport, 2 runs (12 atoms): 5 s (16 bands, 58 irreducible k-points) and 5 s (15 bands, 132 irreducible k-points) on 4 vCPUs (AMD EPYC).", "Together these used 33 vCPU-minutes."]}}